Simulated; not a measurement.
{"formula": "ZrCo4Rh", "space_group": "F-43m", "property": "optical response and colour of a metal", "method": {"name": "r²SCAN", "program": "dft", "known_error": "In our tests on 21 metals, its reflectance near 633 nm missed the measured one by 4 percentage points in the median, but by 19 to 28 in copper, TiN and AuAl₂, and in an earlier test by 38 in VN."}, "notes": ["The spectrum is that of independent particles, without local fields or spin–orbit coupling. The free electrons' damping isn't calculated, but taken as 0.1 eV. The transitions between bands are smeared by 0.1 eV, and their lifetimes, which would smooth peaks and dips, are left out.", "A reflectance is a flat surface's at normal incidence, and the colour is that of its mirror reflection in daylight. They and ε are means over polarisations. The film is free-standing and has that mean ε, and the sunlight is AM1.5G. The sphere is far smaller than the wavelength, and a value for a range is a mean over photon energy. The dip is the lowest clear local minimum from 390 to 750 nm, and its place is only rough.", "These are the figures of the magnetic order that is given, and can change much with that order. The plasma energy and colour can be far off if the moments are false.", "The lowest plasmon is taken as the first energy at which ε₁ rises through zero with an ε₂ under 2, or under 5 if that zero is sharp. The strongest peak of energy loss can lie far higher. Over 8 eV ε₁ often grazes zero, so the plasmon can be many eV wide, and another zero could have counted. Its energy hasn't been tested against measurement.", "The remaining notes are on the crystal's structure and ground state.", "r²SCAN puts the magnetic metals Cr, Fe and Co too low in energy beside many of their compounds, so one that has been made can seem unstable, most of all where that element is among its competing phases.", "r²SCAN can give a metal moments that are too large, or that the real one lacks, and can choose the wrong order."], "caution": "The crystal's structure or ground state is in some doubt; see the notes after the results.", "values": {"unscreened_plasma_energy_of_free_electrons_eV": 3.09, "lowest_plasmon_eV": 9.72, "interband_onset_eV": null, "reflectance_percent": {"450 nm": 60, "550 nm": 56, "633 nm": 58, "650 nm": 61}, "permittivity_at_633_nm": {"ε1": -4.4, "ε2": 20}, "dip_in_reflectance": {"wavelength_nm": 510, "reflectance_percent": 54}, "interband_ε2": {"0.5 eV": 101, "0.75 eV": 75, "1 eV": 82, "1.25 eV": 46, "1.5 eV": 36, "2 eV": 20, "3 eV": 19, "5 eV": 8.3}, "plasmonic_quality_−ε1/ε2_at_633_nm": 0.22, "colour_CIELAB": {"L*": 79, "a*": 3, "b*": -3, "C*": 4}, "sunlight_absorbed_by_an_opaque_piece_percent": 36, "daylight_through_a_10_nm_film_percent": 20, "absorption_of_a_small_sphere_in_water_um2_per_um3": {"400 to 700 nm": 12, "700 to 1350 nm": 3.5}, "mean_interband_ε2_from_800_to_2500_nm": 65}, "structure": {"cell": {"a": 6.768}, "sites": [["Zr", "4a", 0, 0, 0], ["Co", "16e", 0.625, 0.625, 0.625], ["Rh", "4c", 0.25, 0.25, 0.25]], "relaxed_in": "r²SCAN", "starting_structure": "a calculated one from the Alexandria database"}, "ground_state": {"method": "r²SCAN", "program": "dft", "energy_above_hull_meV_per_atom": 46, "magnetic_order": "ferromagnetic"}, "notes_on_the_results": {"notes": ["The mean ε₁ first rises through zero at 0.24 eV, but with an ε₂ of 167 that is too damped to count as a plasmon. The lowest zero that is sharp, or has little loss, is the plasmon at 9.72 eV.", "The mean ε₂ of the transitions between bands is already over 1 at 0.3 eV, the lowest energy that is looked at, so no onset is given. A clear window, in which it stays under 1 just above the plasmon, is looked for only where the plasmon lies under 5 eV.", "Between 0.5 and 5 eV, a small sphere of it in water absorbs with its most prominent peak at 4.40 eV, where its cross-section for each volume is 46 μm² per μm³ and ε is −2.7 + 10i. By 5 eV that cross-section has risen further, to 64. The sphere's plasmon needs ε₁ near −3.5 and a small ε₂.", "The remaining notes are on the crystal's structure and ground state.", "The ground state leaves out spin–orbit coupling, which is strong on Rh, and can change or remove the moments, and with them the order and any gap."]}, "run_times": {"this_property": ["r²SCAN single point with independent-particle optics (6 atoms, 11×11×11 k-mesh, 109 bands, k·p interpolation between the k-points, spin-polarised): 85 s on 4 vCPUs (AMD EPYC)."]}}